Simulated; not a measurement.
{"formula": "SiC", "space_group": "P6_3mc", "property": "point defect", "of": {"defect": "B on C's site", "site": ["C", "2a", 0, 0, 0.1719]}, "method": {"name": "r²SCAN supercell at one k-point, searched from several starting structures in PBEsol, corrected for its size, and set against HSE06's band edges", "program": "VASP 6.6.1, with our DFT code for the band edges and the permittivity, and pydefect 0.10.1 for the correction", "known_error": "Twenty-four acceptors' levels were 0.26 eV from measured ones on average, and mostly too deep; formation energies were 0.5 eV off for Schottky and Frenkel pairs, nearly all in halides, and a like calculation of neutral oxygen vacancies was 0.8 eV off."}, "notes": ["The remaining notes are on the crystal's structure and ground state.", "The gap in r²SCAN is typically 20 to 30% too narrow, by our tests."], "caution": "Some of these results are doubtful; see the notes after them.", "values": {"host_band_gap_eV": 2.87, "stable_charges": [1, 0, -1], "transition_levels": [{"charges": "+1/0", "above_valence_band_eV": 0.47, "below_conduction_band_eV": 2.4}, {"charges": "0/-1", "above_valence_band_eV": 1.02, "below_conduction_band_eV": 1.85}], "formation_energy_with_fermi_level_at_valence_band_top_eV": {"+1": 1.43, "0": 1.9, "-1": 2.92}, "formation_energy_with_fermi_level_in_mid_gap_eV": 1.48, "growth_for_these_energies": {"favours_the_defect": "most", "chemical_potentials_from_elements_at_0_K_eV": {"B": -0.06, "C": -0.6}, "in_equilibrium_with": ["elemental Si", "solid SiB₃ from the Materials Project"]}, "unpaired_electrons": {"+1": 0, "0": 1, "-1": 0}, "capture_of_a_carrier": {"charge_before": 0, "captures": "electron", "zero_phonon_line_eV": 1.85, "relaxation_energy_eV": 0.35, "mean_phonon_energy_meV": 100, "huang_rhys_factor": 3.5, "classical_barrier_to_nonradiative_capture_eV": 1.62, "emission_peak_if_radiative_eV": 1.5, "emission_width_at_300_K_eV": 0.45}}, "measured": ["Measured on SiC (phase not stated): defect level above the valence band 0.35 eV (for B, shallow boron acceptor).", "Measured on SiC (phase not stated, 4-layer polytype): defect level above the valence band 285 meV (for B, acceptor, shallowest reported value, polytype not restated (4H discussed)).", "Measured on SiC (4H, P63mc): defect level above the valence band 300 meV (for B, acceptor, shallowest site).", "Measured on SiC (4H, P63mc): defect level above the valence band 0.3 eV (for B, acceptor).", "Measured on SiC (6H, P63mc): defect level above the valence band 0.3 eV (for B, acceptor, shallow level)."], "structure": {"cell": {"a": 3.078, "c": 40.289}, "sites": [["Si", "2a", 0, 0, 0], ["Si", "2a", 0, 0, 0.125], ["Si", "2a", 0, 0, 0.2501], ["Si", "2b", "1/3", "2/3", 0.0625], ["Si", "2b", "1/3", "2/3", 0.3125], ["Si", "2b", "1/3", "2/3", 0.4376], ["Si", "2b", "1/3", "2/3", 0.6876], ["Si", "2b", "1/3", "2/3", 0.8751], ["C", "2a", 0, 0, 0.0469], ["C", "2a", 0, 0, 0.1719], ["C", "2a", 0, 0, 0.297], ["C", "2b", "1/3", "2/3", 0.1095], ["C", "2b", "1/3", "2/3", 0.3594], ["C", "2b", "1/3", "2/3", 0.4844], ["C", "2b", "1/3", "2/3", 0.7346], ["C", "2b", "1/3", "2/3", 0.9221]], "relaxed_in": "r²SCAN", "starting_structure": "a calculated one from the Materials Project"}, "ground_state": {"method": "r²SCAN", "program": "our DFT code", "energy_above_hull_meV_per_atom": 0, "magnetic_order": "none"}, "notes_on_the_results": {"notes": ["Charges from +1 to −1 were calculated, in a supercell of 288 atoms whose images lie 9.2 Å apart. There, at one mean-value k-point, away from Γ, VASP relaxed ten defect structures with PBEsol, and then, with r²SCAN, the best at each charge that the defect held. A relaxation stops, often at its first step in the second functional, once it is predicted to gain under 4 meV more in the first or 8 meV in the second, and that gain is counted. One that runs out of steps may have up to 50 meV left. The size correction (after Kumagai and Oba) uses a static permittivity of 9.8 to 10.3 by axis. Of three sites it is on the one that is lowest at a charge of −1, by 0.06 and 0.06 eV in PBEsol. Its other charges were started only there, and on another site its levels may differ. Of the eight sites that C has, only three were calculated.", "Aligned by the mean electrostatic potential, HSE06's valence-band top lies 0.49 eV below r²SCAN's, and its conduction-band bottom 0.03 eV above r²SCAN's, whose gap is 2.35 eV with the supercell's settings. Unless it is said below, a deep level stays put while those edges move, so its depth changes by that edge's shift.", "At a charge of −1, it has 4 Si at 1.90 Å, where C had 4 Si at 1.89 Å. At a charge of 0, with one unpaired electron, it has 4 Si at 1.92 to 1.98 Å, where C had 4 Si at 1.89 Å. At a charge of +1, it has 4 Si at 1.93 to 2.03 Å, where C had 4 Si at 1.89 Å.", "At a charge of 0 the defect can capture an electron from the conduction-band bottom, which frees 1.85 eV. The atoms then move, by 0.9 amu^½ Å in mass-weighted distance, and give 0.35 eV to phonons, so the emission peaks at 1.50 eV. By the forces that set off that motion, the phonons' mean energy is 100 meV, and so the Huang–Rhys factor is 3.5. That makes the band 0.44 eV wide at half its height in the cold, and 0.45 eV at 300 K. The two states' parabolas cross 1.6 eV up, which is the classical barrier to capture without light. Any error in HSE06's gap passes into these energies. Stiff modes rule the phonons' mean energy, so the Huang–Rhys factor is a lower bound. In our tests in GaN, this method's emission peaks were 0.15 to 0.9 eV too low.", "The level (+1/0) lies inside r²SCAN's own valence band, and would leave the gap if it moved with that edge to HSE06's. Only the nearest neighbours are listed, so longer bonds may be left out. HSE06 often makes so wide a gap too narrow, by a few tenths of an eV or, in the widest, by over 2 eV, so levels may lie further from one edge or both than is given, and one just inside the true gap may be missed. The edges' error also passes into the formation energies of charged states, and of those with a shallow or localised carrier.", "The remaining notes are on the crystal's structure and ground state.", "One structure of this formula that might lie lower, SiC (a second form in space group R3m, with 98 atoms in its primitive cell), went uncalculated, so the energy above the hull may be too low."]}, "run_times": {"this_property": ["Our DFT code, r²SCAN single point (32 atoms, 64 k-points): 8 s on 4 vCPUs (AMD EPYC).", "Our DFT code, HSE06 single point (32 atoms, 64 k-points): 62 s on 16 vCPUs (AMD EPYC).", "Our DFT code, r²SCAN single point with band energies (32 atoms, 100 k-points, bands at 4 k-points): 11 s on 4 vCPUs (AMD EPYC).", "Our DFT code, r²SCAN DFPT Γ-point phonons, permittivity and Born charges with their ground state (32 atoms, 64 k-points, further k-points of its own for the field's response): 94 s on 16 vCPUs (AMD EPYC).", "pydefect, finite-size charge corrections, 19 runs: 3 to 9 s each on 4 vCPUs, summing to 1.7 min.", "Its runs, timed or not, include those on the perfect crystal, and any on an element, but not those behind its hull of competing phases."]}}